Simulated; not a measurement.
{"formula": "Ra2LuPuO6", "space_group": "Fm-3m", "property": "effective masses", "method": {"name": "r²SCAN without spin–orbit coupling or phonons, as the bare bands' conductivity masses, averaged over each edge's carriers at 300 K", "program": "The DFT code and BoltzTraP2 26.3.1"}, "notes": ["The distance to the next band is the least at one k-point, among the states within 0.1 eV of the edge.", "The masses are averaged over magnetic domains.", "r²SCAN puts lutetium's filled 4f level too high, so it may form the valence top here or mix into it, where a real crystal's doesn't.", "The moments are held in their order, which a real crystal may have lost at 300 K. Another order, even of nearly the same energy, can halve or double a heavy mass.", "In reality an actinide's 5f bands are much changed by spin–orbit coupling and by correlation, which are left out, so the figures for any edge that is made of them are only a rough guide.", "The remaining notes are on the crystal's structure and ground state.", "Nearly all the compounds of Ra from which the hull is built are copies of like elements' compounds, so a missing competing phase is likelier than usual.", "A partly filled 5f shell has several states in r²SCAN, and a calculation can end in one that is up to 0.1 eV per atom above the lowest, with another gap and another ranking of the magnetic orders.", "r²SCAN puts the filled 5f levels of plutonium too high and the empty ones too low, so the real gap may be much wider than r²SCAN's, as it was by 1.5 to 2 eV in our tests of three dioxides.", "r²SCAN can choose the wrong magnetic order, or give one to a crystal that really has none."], "caution": "Some of these results are doubtful; see the notes after them.", "structure": {"cell": {"a": 8.699}, "sites": [["Ra", "8c", 0.25, 0.25, 0.25], ["Lu", "4a", 0, 0, 0], ["Pu", "4b", 0.5, 0.5, 0.5], ["O", "24e", 0.2539, 0, 0]], "relaxed_in": "r²SCAN", "starting_structure": "a guess, made by putting other elements into another crystal's structure, with its cell estimated from like compounds, by learned potentials and a fit to DFT's volumes"}, "values": {"electron_mass_mₑ": 25, "electron_density_of_states_mass_mₑ": 20, "effective_density_of_conduction_states_at_300_K_per_cm3": 2.2e+21, "distance_to_the_next_conduction_band_of_its_spin_eV": 0.6, "hole_mass_mₑ": 9.1, "hole_density_of_states_mass_mₑ": 10, "effective_density_of_valence_states_at_300_K_per_cm3": 8.2e+20, "distance_to_the_next_valence_band_of_its_spin_eV": 0.01}, "ground_state": {"method": "r²SCAN", "program": "dft", "energy_above_hull_meV_per_atom": 0, "magnetic_order": "antiferromagnetic"}, "notes_on_the_results": {"notes": ["The gap of these bands, 1.04 eV, is well under HSE06's, 3.02, so their edges may be other states than the real ones, or have other shapes.", "The magnetic cell is twice as large as the crystal's primitive cell. That folds the bands, so the next band can be the same one, brought from another wavevector.", "The remaining notes are on the crystal's structure and ground state.", "The ground state's moments on plutonium are the spins alone, without the orbital moments that spin–orbit coupling brings. The real moments on plutonium, and their order, may be quite different, or they may vanish."], "on_the_method": {"known_error": "We have no test on magnets or on bands as narrow as its electrons' and holes', whose masses depend strongly on the functional, and whose real carriers often hop as small polarons."}}, "run_times": {"this_property": ["r²SCAN single point with band energies, 5 runs (20 atoms, 108 k-points, spin-polarised): from 50 s (bands at 1 k-point) to 3.4 min (bands at 320 k-points) on 16 vCPUs (Intel Xeon), summing to 10 min.", "BoltzTraP2, band interpolation and Boltzmann transport (20 atoms, 8 bands, 225 irreducible k-points): 5 s on 4 vCPUs (AMD EPYC).", "Together these used 2.8 vCPU-hours."]}}